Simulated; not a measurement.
{"formula": "CsRb4CuP2", "space_group": "P6_3/mmc", "property": "orbital make-up of the electronic states", "method": {"name": "r²SCAN+rVV10, with Löwdin's projections of the states", "program": "our DFT code", "known_error": "In our tests on 61 crystals, our DFT code and VASP agreed within 0.05 eV on a centre and 1 point on a share nine times in ten, but another choice of orbitals often changes a share by 10 to 60% of itself, and typically moves a centre by 0.1 eV, or by 0.3 for an early metal's d and 0.7 for a metal's p."}, "notes": ["Our DFT code projects the states on free atoms' orbitals, made orthogonal by Löwdin's method, and our own script averages over energy, so counts and shares are approximate.", "A shell's centre is the mean energy of the middle 80% of its filled states, over all its element's atoms, and its marks are the means around their 10% and 90% points. Its count includes its share of the bonds, so a formally empty shell has one too.", "Energies are from the valence-band top, and states are counted down to −12 eV, or −17 for Cs 5p, Rb 4p and P 3p. A shell may have gaps between its marks, so its centre is a mean and needn't be a level. Weight in a distant band can pull a mark far out, and the centre too.", "The shares of the highest filled and the lowest empty state are means over any states that are degenerate with them. Those within 0.3 eV can differ, since a flatter band nearby can outweigh that state.", "The empty d shell of Cs isn't projected on, so the other atoms' shares take in part of that weight.", "These states are calculated without spin–orbit coupling, which would split Cs 5p and Rb 4p."], "caution": "Some of these results are doubtful; see the notes after them.", "values": {"filled_shells": {"Cs 5p": {"electrons_per_atom": 5.9, "centre_eV": -10.12, "lower_mark_eV": -10.2, "upper_mark_eV": -9.9}, "Rb 4p": {"electrons_per_atom": 6.0, "centre_eV": -12.58, "lower_mark_eV": -12.9, "upper_mark_eV": -12.3}, "Cu 3d": {"electrons_per_atom": 9.8, "centre_eV": -2.19, "lower_mark_eV": -2.8, "upper_mark_eV": -1.3}, "P 3p": {"electrons_per_atom": 4.7, "centre_eV": -1.11, "lower_mark_eV": -2.8, "upper_mark_eV": -0.2}}, "shares_within_0.3_eV_of_the_valence_band_top_percent": {"P 3p": 72, "Cu 3d": 17, "the rest": 12}, "shares_within_0.3_eV_of_the_conduction_band_bottom_percent": {"P 3p": 8, "Cu 3d": 3, "the rest": 89}, "shares_of_the_highest_filled_state_percent": {"P 3p": 77, "Cu 3d": 16, "the rest": 7}, "shares_of_the_lowest_empty_state_percent": {"Cu 3d": 4, "the rest": 96}}, "structure": {"cell": {"a": 5.9, "c": 18.61}, "sites": [["Cs", "2c", "1/3", "2/3", 0.25], ["Rb", "4e", 0, 0, 0.1472], ["Rb", "4f", "1/3", "2/3", 0.0489], ["Cu", "2d", "1/3", "2/3", 0.75], ["P", "4f", "1/3", "2/3", 0.6306]], "relaxed_in": "r²SCAN+rVV10", "starting_structure": "a calculated one, made by putting other elements into a structure from the Materials Project or the Crystallography Open Database and relaxing it with the learned potential PET-OMat"}, "ground_state": {"method": "r²SCAN+rVV10", "program": "our DFT code", "energy_above_hull_meV_per_atom": 0, "magnetic_order": "none"}, "notes_on_the_results": {"notes": ["The highest energy at which Cs 5p holds most of the states is −10.02 eV, and the next band begins 0.85 eV above that. The highest energy at which Rb 4p holds most of the states is −12.27 eV, and the next band begins 2.00 eV above that.", "The rest of the states lies in shells that aren't named, such as most elements' outer s, or in no orbital, as between the atoms. At the conduction-band bottom it is so large that the named shells are a poor description. Most metals' empty p shells aren't projected on, so their neighbours' counts and shares take in part of that weight.", "The remaining notes are on the crystal's structure and ground state.", "In r²SCAN+rVV10, a gap as narrow as this crystal's is often half the real one, or less."]}, "run_times": {"this_property": ["Our DFT code, r²SCAN+rVV10 single point with density of states (16 atoms, 108 k-points, 363-point k-mesh for the density of states): 34 s on 16 vCPUs (Intel Xeon)."]}}